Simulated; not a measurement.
{"formula": "C12H9ClN2O4", "space_group": "P-1", "property": "effective masses", "method": {"name": "r²SCAN+rVV10 without spin–orbit coupling or phonons, as the bare bands' conductivity masses, averaged over each edge's carriers at 300 K", "program": "The DFT code and BoltzTraP2 26.3.1"}, "notes": ["A carrier's mass is the harmonic mean over directions.", "The distance to the next band is the least at one k-point, among the states within 0.1 eV of the edge.", "A density-of-states mass gives the effective density of states at 300 K, and can lie under the conductivity mass where a band isn't parabolic.", "Coordinates of k are in the reciprocal axes of the conventional cell.", "The remaining notes are on the crystal's structure and ground state.", "In a crystal of molecules, the gap in r²SCAN+rVV10 was typically 35 to 45% narrower than by G₀W₀ in our tests."], "values": {"electron_mass_mₑ": 4.7, "electron_masses_by_direction_mₑ": {"at 18° from [110]": 2.2, "at 18° from the normal to the ab plane": 6.2, "at 27° from a": 33}, "electron_density_of_states_mass_mₑ": 5.2, "effective_density_of_conduction_states_at_300_K_per_cm3": 3e+20, "conduction_bottom_at": "Γ", "distance_to_the_next_conduction_band_eV": 0.06, "hole_mass_mₑ": 6.2, "hole_masses_by_direction_mₑ": {"at 4° from the normal to the bc plane": 3.3, "at 18° from [011]": 7.2, "at 23° from b": 24}, "hole_density_of_states_mass_mₑ": 5.1, "effective_density_of_valence_states_at_300_K_per_cm3": 2.9e+20, "valence_top_at": "zone-boundary point k = (0.5, 0, −0.5)", "distance_to_the_next_valence_band_eV": 0.06}, "structure": {"cell": {"a": 5.721, "b": 9.435, "c": 10.339, "alpha": 93.04, "beta": 101.41, "gamma": 97.31}, "sites": [["C", "2i", -0.0031, 0.155, 0.2242], ["C", "2i", 0.0062, 0.1658, 0.3623], ["C", "2i", 0.1888, 0.9078, 0.5933], ["C", "2i", 0.1923, 0.2312, 0.1777], ["C", "2i", 0.2071, 0.2477, 0.4504], ["C", "2i", 0.366, 0.9886, 0.8192], ["C", "2i", 0.375, 0.9853, 0.6842], ["C", "2i", 0.3662, 0.292, -0.0043], ["C", "2i", 0.3904, 0.3112, 0.2661], ["C", "2i", 0.3929, 0.3175, 0.4043], ["C", "2i", 0.42, 0.6209, 0.7865], ["C", "2i", 0.4303, 0.6329, 0.9211], ["H", "2i", 0.039, 0.1742, -0.0174], ["H", "2i", 0.1885, 0.9006, 0.4882], ["H", "2i", 0.2085, 0.2535, 0.5553], ["H", "2i", 0.2652, 0.5592, 0.7202], ["H", "2i", 0.2847, 0.584, 0.9636], ["H", "2i", 0.3419, 0.2829, 0.8891], ["H", "2i", 0.5147, 0.0482, 0.8918], ["H", "2i", 0.4524, 0.6227, 0.5284], ["H", "2i", 0.5297, 0.0434, 0.6554], ["O", "2i", 0.0742, 0.5634, 0.1346], ["O", "2i", 0.092, 0.6177, 0.3629], ["O", "2i", 0.1055, 0.8052, 0.2194], ["O", "2i", 0.4379, 0.6771, 0.2724], ["N", "2i", 0.1859, 0.9214, 0.8652], ["N", "2i", 0.1882, 0.2272, 0.0462], ["Cl", "2i", 0.1777, 0.6648, 0.2478]], "relaxed_in": "r²SCAN+rVV10", "starting_structure": "a measured one from the Crystallography Open Database"}, "ground_state": {"method": "r²SCAN+rVV10", "program": "dft", "energy_above_hull_meV_per_atom": 510, "magnetic_order": "none"}, "notes_on_the_results": {"notes": ["The remaining notes are on the crystal's structure and ground state.", "Its volume ends 7% smaller than in the measured structure from which it began. The calculation leaves out thermal and zero-point expansion."], "on_the_method": {"known_error": "We have no test on crystals of molecules or on bands as narrow as its electrons' and holes', whose masses depend strongly on the functional, and whose real carriers often hop as small polarons."}}, "run_times": {"this_property": ["r²SCAN+rVV10 single point with band energies, 5 runs (56 atoms, 20 k-points): from 22 s (bands at 55 k-points) to 84 s (bands at 320 k-points) on 16 vCPUs, summing to 4.1 min.", "BoltzTraP2, band interpolation and Boltzmann transport (56 atoms, 7 bands, 369 irreducible k-points): 5 s on 4 vCPUs (AMD EPYC).", "Together these used 66 vCPU-minutes."]}}